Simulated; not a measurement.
{"formula": "MgCrVO4", "space_group": "Imma", "property": "refractive index and optical absorption", "method": {"name": "r²SCAN+U by independent particles, moved to HSE06's gap, without excitons, local fields, phonons or spin–orbit coupling", "program": "dft", "known_error": "We have no test on magnets, and in our tests on 54 other crystals with direct gaps over 1.2 eV, it missed the refractive index measured below the gap by 3% on average."}, "notes": ["The onsets share the error of HSE06's gap. In our tests on 44 magnetic insulators of 3d metals, HSE06 missed the measured gap, mostly an edge of absorption, by 0.7 eV on average, and was usually too wide.", "Coordinates of k are in the reciprocal axes of the conventional cell.", "The remaining notes are on the crystal's structure and ground state.", "In our tests on oxides, the gap in r²SCAN with a U missed measured ones by 0.5 eV on average, and was about as often too wide as too narrow.", "r²SCAN+U can choose the wrong magnetic order, or give one to a crystal that really has none."], "caution": "Some of these results are doubtful; see the notes after them.", "values": {"refractive_index_at_long_wavelengths": 2.02, "electronic_permittivity": 4.09, "refractive_index_at_589_nm": 2.1, "refractive_index_at_589_nm_by_polarisation": {"along a": 2.23, "along b": 2.04, "along c": 2.02}, "birefringence_at_long_wavelengths": 0.124, "birefringence_at_589_nm": 0.213, "abbe_number": 13, "onset_of_direct_absorption_at_1_per_μm_eV": 3.0, "onset_above_band_gap_eV": 0.33, "onset_of_direct_absorption_at_10_per_μm_eV": 3.03, "direct_absorption_at_589_nm_per_μm": 0, "efficiency_of_an_ideal_solar_cell_0.5_μm_thick_by_direct_absorption_percent": 3.7}, "structure": {"cell": {"a": 5.907, "b": 5.941, "c": 8.407}, "sites": [["Mg", "4e", 0, 0.25, 0.6263], ["Cr", "4a", 0, 0, 0], ["V", "4c", 0.25, 0.25, 0.25], ["O", "8h", 0, 0.0201, 0.2384], ["O", "8i", 0.2268, 0.25, 0.0075]], "relaxed_in": "r²SCAN+U (U = 1 eV on Cr and 1 eV on V)", "starting_structure": "a calculated one from the Materials Project"}, "ground_state": {"method": "r²SCAN+U", "program": "dft", "energy_above_hull_meV_per_atom": 5, "magnetic_order": "ferrimagnetic"}, "notes_on_the_results": {"notes": ["Every transition is moved up by 1.54 eV, which makes the least direct gap 3.00 eV, as in HSE06. The band gap in HSE06 is 2.67 eV, and without phonons nothing is absorbed between the two.", "The transition across r²SCAN+U's least direct gap, at the zone-boundary point k = (0.5, 0, 0.5), is weak: its Kane energy 2|p|²/m is 0.20 eV, as a mean over polarisations (0.58 along a, 0.00 along b and 0.02 along c). No transition at that point up to 3.0 eV higher has a mean Kane energy of 1 eV. But absorption is strong just above that gap, so the transition across the least direct gap doesn't describe the edge.", "Some polarisation reaches 1 per μm at 3.00 eV, and at 3.14 eV all of them do, a spread of 0.14 eV. By axis, it is first reached at 3.00 eV along a, 3.12 eV along b and 3.04 eV along c.", "Up to 10 eV, the mean ε₂, smoothed, has peaks of 2.3 at 3.2 eV, 1.9 at 5.6 eV and 7.8 at 8.8 eV.", "Sunlight (AM1.5G) offers 4.3 mA/cm² above the band gap of 2.67 eV, of which a film 500 nm thick on a mirror, with no reflection at its front, absorbs 1.7 by direct transitions. With only the radiative loss of a perfect absorber with that gap, a film's efficiency would be 3.7%. With so indirect a gap a real film also absorbs with a phonon's help, as silicon does, and could be far more efficient. That is as uncertain as the absorption near the edge.", "The shift exceeds the gap that it corrects, so the strength of the absorption near the edge is uncertain. Where that absorption is strong, the index is uncertain too, even at long wavelengths. In a magnet one shift for all transitions is crude, and those within an ion's own shell, which colour many such crystals, are missing. Its magnetic order, with its orbitals, has less symmetry than the given structure, and so adds to any difference between polarisations. Domains, or warmth, would average that part out.", "The order of its spins splits polarisations that the given structure makes alike, so the spread of the onsets is unsure, and the birefringence may owe something to that order."]}, "run_times": {"this_property": ["HSE06 single point with band energies (14 atoms, 48 k-points, bands at 5 k-points, spin-polarised): 57 s on 16 vCPUs (AMD EPYC).", "r²SCAN+U single point with independent-particle optics, 2 runs (14 atoms, 280 k-points, spin-polarised): 50 s (1 k-point for the optics, 38 empty bands) and 7.7 min (56 empty bands) on 16 vCPUs (AMD EPYC).", "Together these used 2.5 vCPU-hours."]}}